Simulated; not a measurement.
{"material": "amorphous Hf₅₅Ba₃₉La₆ oxide", "nominal_atomic_percent": {"Ba": 15.12, "Hf": 21.32, "La": 2.33, "O": 61.24}, "how_its_cells_were_made": "The learned potential PET-MAD-S 1.6 cooled 6 melts of about 99 atoms (starting temperature 4400 to 4500 K) at 98 to 99 K/ps, with its pressure corrected to DFT's, to 45% of their starting temperature, and then to 300 K in a few ps. VASP, in r²SCAN+rVV10 without spin, then relaxed each glass's atoms and volume at 0 K. Springs kept the hot anions from pairing. So fast a quench leaves more disorder than a real glass has, and the composition may really crystallise or unmix.", "cell": "Number 3 of 6. One cell's values scatter about the glass's.", "atoms_in_the_cell": {"Ba": 15, "Hf": 21, "La": 2, "O": 60}, "structure": {"method": "A learned potential's quench, last relaxed in r²SCAN+rVV10 by our DFT code.", "cubic_cell_side_angstrom": 11.787, "positions_angstrom": {"Ba": [[10.67, 0.75, 5.09], [2.69, 5.85, 3.32], [7.07, 11.5, 4.6], [3.18, 11.54, 0.56], [2.39, 9.91, 8.58], [3.96, 6.23, 8.41], [0.58, 1.86, 2.34], [8.94, 1.34, 8.32], [9.98, 8.03, 3.91], [8.94, 8.16, 11.23], [5.29, 2.9, 6.27], [11.28, 5.49, 1.58], [7.48, 8.34, 7.34], [8.32, 11.71, 0.68], [11.22, 6.34, 9.18]], "Hf": [[8.61, 2.76, 2.79], [1.14, 9.86, 4.89], [2.77, 7.79, 0.12], [4.21, 8.57, 5.02], [1.57, 3.71, 6.64], [9.53, 3.37, 11.32], [0.13, 9.38, 1.18], [10.68, 9.85, 7.41], [6.81, 4.86, 1.02], [5.91, 8.58, 2.26], [7.24, 5.34, 9.75], [1.01, 6.83, 6.13], [7.82, 4.97, 6.78], [3.01, 0.54, 5.41], [5.09, 1.96, 2.63], [3.03, 1.58, 9.24], [3.25, 3.85, 0.68], [5.63, 0.08, 8.37], [10.51, 4.47, 5.42], [11.49, 11.72, 10.73], [6.9, 6.2, 3.9]], "La": [[5.59, 9.29, 10.55], [6.0, 2.17, 10.87]], "O": [[8.95, 3.44, 6.53], [6.24, 4.77, 8.09], [10.83, 11.21, 8.88], [1.51, 7.8, 1.71], [4.91, 7.11, 3.73], [4.59, 0.86, 4.29], [5.7, 0.78, 1.24], [1.53, 0.43, 9.95], [10.42, 10.24, 11.64], [3.1, 10.25, 5.54], [7.04, 9.44, 0.86], [5.0, 3.94, 1.82], [11.7, 2.86, 6.0], [6.71, 7.31, 9.84], [3.43, 2.51, 11.01], [0.02, 9.81, 3.23], [9.89, 8.48, 8.58], [10.96, 4.57, 10.9], [4.24, 11.58, 10.01], [7.65, 2.9, 0.86], [2.73, 2.55, 5.53], [1.53, 7.45, 7.9], [4.95, 7.9, 6.61], [10.51, 7.97, 1.36], [2.21, 7.98, 4.81], [8.83, 5.97, 5.31], [6.27, 5.16, 5.43], [9.22, 10.52, 6.32], [11.56, 8.5, 5.89], [5.79, 4.61, 11.05], [10.15, 3.1, 1.4], [7.44, 8.11, 3.82], [11.69, 5.85, 4.42], [2.23, 3.23, 8.4], [6.78, 2.38, 3.71], [7.91, 4.82, 2.81], [6.41, 6.66, 1.76], [4.29, 8.79, 0.98], [8.06, 3.3, 9.84], [8.37, 5.4, 11.58], [8.66, 5.88, 8.34], [0.63, 11.52, 0.83], [11.76, 5.23, 6.98], [2.51, 5.39, 6.03], [3.52, 0.48, 7.42], [1.35, 9.13, 11.26], [9.0, 0.79, 3.03], [5.27, 9.78, 3.75], [3.05, 5.8, 0.08], [5.01, 2.09, 8.8], [1.6, 4.11, 1.69], [7.05, 0.32, 9.82], [10.17, 3.25, 3.94], [10.2, 1.45, 10.85], [0.52, 10.83, 6.54], [3.69, 8.18, 10.1], [1.41, 0.12, 4.29], [3.2, 2.02, 1.92], [5.84, 9.92, 8.35], [6.71, 0.77, 6.85]]}}, "density": {"method": "The volume that VASP's r²SCAN+rVV10 gave after the learned potential's quench.", "known_error": "It was 4% from the measured density (root mean square) in 45 oxide glasses and dense films.", "g_per_cm3": 7.14}, "thermal_conductivity": {"method": "Calculated by the harmonic theory of Allen and Feldman, in r²SCAN+rVV10 without spin, by our plane-wave PAW DFT code. That relaxed the cell's atoms again at its volume, to 0.003 eV/Å, and found its force constants by perturbation theory, at 500 eV and Γ. They were interpolated to 4×4×4 wavevectors, with the long-ranged forces of the Born charges. A mode's diffusivity sums its couplings to the others by the heat flux, and we gave that sum's delta function a Gaussian's standard deviation of 0.88 meV, which is four spacings of the lower half of the modes. The modes have Bose–Einstein statistics, and the structure is frozen at every temperature. Anharmonicity, the long free paths of sound waves, any electrons' heat and a film's interfaces are left out.", "known_error": "It usually reads low, and it failed its check on films. For about 55 bulk oxide glasses at room temperature, it gave a median 0.8 of the measured value, and 0.65 to 1.1 for eight in ten. About a quarter of those were measured as diffusivities, which we multiplied by our own heat capacities. For 19 oxide and nitride films the median was 0.8 too, but that range was 0.5 to 1.6, and it predicted the changes between one laboratory's films no better than assuming none. In–Zn and In–Ga–Zn oxides read 0.45 to 0.75, and no oxide of Hf or Zr could be checked. Other temperatures are nearly unchecked, and the cold values can be much lower still, as Si₃N₄'s was at 100 K.", "at_300_k_w_per_m_k": 0.593, "along_x_y_and_z_at_300_k_w_per_m_k": [0.577, 0.6, 0.602], "by_temperature_w_per_m_k": {"100 K": 0.343, "150 K": 0.443, "200 K": 0.513, "250 K": 0.56, "300 K": 0.593, "400 K": 0.633, "500 K": 0.654, "600 K": 0.667}}, "dielectric_response": {"method": "Perturbation theory in r²SCAN+rVV10 by our DFT code, on a shifted 2×2×2 mesh, with the ions' part from the harmonic modes at Γ. One soft mode can dominate that part in a cell.", "known_error": "These weren't themselves checked against measurements. In 356 oxide cells both constants were a median 2% above those of a method in VASP, whose static constant erred by about 25% against measured oxides. That one was 1.6 to 1.8 times too high for five of nine films with much La or Zr, and only 0.4 to 0.6 of the four highest measured constants, those of Nb₂O₅, SrTa₂O₆, LaLuO₃ and a bismuth borate.", "electronic_dielectric_constant": 3.71, "static_dielectric_constant": 15.2, "mean_born_charges_e": {"Ba": 2.75, "Hf": 4.47, "La": 3.93, "O": -2.38}}, "run_times": ["r²SCAN+rVV10 relaxation, perturbation theory with a field and Allen–Feldman sums in our DFT code (98 atoms): 950 s on 16 vCPUs (AMD EPYC)."]}